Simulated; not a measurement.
{"formula": "Sc5Si0.75Ga2.25", "space_group": "P6_3/mcm", "property": "random alloy", "of": {"alloy": "Sc5(Si1-xGax)3", "x": 0.75}, "method": {"name": "r²SCAN on a special quasirandom cell of 64 atoms, at 0 K and without the entropy of mixing", "program": "The DFT code, and icet 4.0 for the arrangement", "known_error": "We have no test on such alloys, and in our tests on eight alloys of two metals, the mixing energy missed the measured or fitted one by 17 meV per atom on average, and by 48 in Cu–Au."}, "notes": ["Neither end member was found to have moments, and the cell was calculated without spin.", "The formation energy is relative to hcp Sc (ferromagnetic in r²SCAN, unlike the real metal; the moments lower that metal by about 40 meV per Sc atom), α-Ga and diamond Si."], "structure": {"cell": {"a": 7.999, "c": 5.945}, "sites": [["Sc", "4d", "1/3", "2/3", 0], ["Sc", "6g", 0.2402, 0, 0.25], [{"Si": 0.25, "Ga": 0.75}, "6g", 0.5996, 0, 0.25]], "relaxed_in": "r²SCAN", "starting_structure": "one between the relaxed Sc5Si3 and Sc5Ga3, both begun in the structure of Sc5Si3, which is a calculated one from the Materials Project"}, "values": {"mixing_energy_meV_per_atom": -7.9, "interaction_parameter_eV_per_shared_site": -0.113, "formation_energy_eV_per_atom": -0.65, "density_g_per_cm3": 4.06, "volume_Å3_per_atom": 20.59, "volume_above_vegards_law_percent": -0.3}, "ground_state": {"method": "r²SCAN", "program": "dft", "energy_above_hull_meV_per_atom": 6}, "notes_on_the_results": {"notes": ["By a learned potential, Sc5Ga3 would distort in this structure and gain 11 meV per atom. Its energy and volume leave that out, while the alloy's cell was free to distort, so the mixing energy may be too low, and the departure from Vegard's law may be the distortion's.", "Among measured and predicted phases the hull is of Sc3Ga2 (I4/mcm), Sc2Ga (P6_3/mmc) and Sc5Si3 (P6_3/mcm), and lies 14 meV per atom below the end members in this structure, from which the mixing energy is taken.", "The mixing energy takes the end members on the cell's own k-points, and would be −7.9 meV per atom with them on their usual meshes. In our tests on small cells of metals, the k-points left errors of up to 4 meV per atom in the mixing energy.", "The structure is the supercell's average, in Sc5Si3's symmetry, and the atoms lie up to 0.31 Å from its sites. A learned potential took the relaxation's first steps, and DFT finished it."]}, "run_times": {"this_property": ["r²SCAN single point, 7 runs (16 atoms): from 8 s (150 k-points, light settings) to 27 s (150 k-points, spin-polarised, light settings) on 4 vCPUs (AMD EPYC), summing to 1.8 min.", "r²SCAN single point, 6 runs: from 8 s (16 atoms, 441 k-points) to 37 s (32 atoms, 108 k-points, spin-polarised, light settings) on 16 vCPUs (AMD EPYC), summing to 1.9 min.", "r²SCAN relaxation (16 atoms, 175 k-points, 3 steps): 6 s on 16 vCPUs (AMD EPYC).", "r²SCAN single point with band energies (16 atoms, 175 k-points, bands at 92 k-points): 11 s on 16 vCPUs (AMD EPYC).", "The learned potential PET-MAD, first guess at the structure, which DFT may not use (16 atoms): 21 s on 4 vCPUs (Intel Xeon).", "r²SCAN single point, 9 runs (16 atoms): from 17 s (150 k-points, light settings) to 50 s (150 k-points, spin-polarised, light settings) on 4 vCPUs (AMD EPYC), summing to 4.8 min.", "r²SCAN single point, 12 runs: from 16 s (16 atoms, 150 k-points, spin-polarised, light settings) to 3.2 min (64 atoms, 84 k-points) on 16 vCPUs (AMD EPYC), summing to 13 min.", "r²SCAN relaxation, 3 runs: from 25 s (16 atoms, 150 k-points, spin-polarised, 5 steps) to 4.0 min (64 atoms, 40 k-points, 6 steps) on 16 vCPUs (AMD EPYC), summing to 4.8 min.", "r²SCAN single point with band energies (16 atoms, 175 k-points, bands at 78 k-points): 14 s on 16 vCPUs (AMD EPYC).", "The learned potential PET-MAD, relaxations of the shaken end members, with the choice of their supercell (64 atoms): 66 s on 4 vCPUs (AMD EPYC).", "icet and the learned potential PET-MAD, search for a special quasirandom structure, and its relaxation to start DFT from (64 atoms): 67 s on 4 vCPUs (Intel Xeon).", "Together these used 5.9 vCPU-hours.", "Its runs, timed or not, include those on its pure end members."]}}